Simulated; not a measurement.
{"material": "Ag(111) on B-ended AlB₂(0001) (aluminium diboride structure)", "family": "metal films on borides", "design": {"metal": "Ag(111)", "substrate": "AlB2(0001):B"}, "interface": "Ag(111) on B-ended AlB₂(0001) (aluminium diboride structure)", "metal_structure": "fcc", "model": "A clean film on a clean face, at 0 K. It is strained to a common cell with at least six of its atoms to a layer, and never to a smaller one or a multiple of that, even where the two lattices match, so it usually meets the face at many different sites. The work of adhesion is the work to part them, or twice the metal's surface energy if that is less. The contact angle follows from it by the Young–Dupré equation.", "method": "r²SCAN+rVV10 with PAW at 450 eV, in the DFT code. The learned potential PET-MAD searched for the face's reconstruction and the film's placing, and DFT relaxed the lowest that it found, with the ceramic's lower half held and the film's outer layers rigid. There is no dipole correction. Each material's crystal and surface energy, and an insulator's band edges, were calculated once beforehand, and aren't among this design's timed runs.", "check_against_measurements": {"summary": "The work of adhesion was compared with published wetting, mostly read at second hand (Samsonov 1973, Passerone 2006 and 2007, and others). Nearly all is of liquid drops, whose works were divided by 0.78, the median ratio of the liquids' measured tensions to the calculated surface energies. On 18 pairs, changes were 1.21 J/m² off, against 1.36 for predicting none. All 18 were calculated to wet fully, though 13 were measured at over 90°, perhaps on oxidised faces. Each value is then twice the metal's surface energy, whatever the substrate. With one disputed pair, Cu on TiB₂, the method is no better than predicting no change. The height is unchecked. Those pairs are all on TiB₂, ZrB₂ and HfB₂, so the other borides are unchecked, as are films of Sb, Bi and compounds.", "properties": {"work of adhesion": {"bar": "missed, with an error in a change of 1.21 J/m² where at most 0.45 was allowed, and 55% of signs right where 80% were needed", "least_change_taken_as_resolved": "1.3 J/m²"}}}, "known_limit": "The work to part is the strained film's, while the metal's surface energy is the unstrained one. The contact angle, the cap on the work of adhesion and any interface energy therefore mix the two, and may be biased where the strain changes the film's area by over 5%, as it does in this cell. The size of that bias wasn't calculated.", "warnings": ["This face's ending names its highest atoms, or an ionic crystal's highest cation, which needn't make up its whole outer plane."], "work_of_adhesion_J_per_m2": 2.14, "work_to_part_J_per_m2": 2.14, "work_to_part_before_sides_relax_J_per_m2": 2.18, "work_to_part_by_PET_MAD_J_per_m2": 1.68, "given_back_as_sides_relax_J_per_m2": {"film": 0.0, "ceramic": 0.04}, "contact_angle_degrees": 44, "metal_surface_energy_J_per_m2": 1.24, "ceramic_surface_energy_mean_of_both_faces_J_per_m2": 1.58, "first_layer_above_highest_ceramic_atom_angstrom": 2.14, "first_layer_to_nearest_ceramic_atom": {"Ag–B": {"least_angstrom": 2.29, "mean_angstrom": 2.36, "film_atoms": 7, "film_atoms_near_the_least": 7, "near_means_within_angstrom": 0.35}, "Ag–Al": {"least_angstrom": 3.6, "mean_angstrom": 3.8, "film_atoms": 7, "film_atoms_near_the_least": 6, "near_means_within_angstrom": 0.35}}, "in_the_top_angstrom_of_a_cell_of_the_bare_face": "2 B", "area_angstrom2": 54.3, "film_principal_strains": [0.0388, 0.0388], "angle_as_laid_between_film_shortest_in_plane_bond_and_face_shortest_repeat_degrees": 21.8, "k_mesh": [4, 4, 1], "crystals": ["AlB₂ is indexed in P6/mmm, with a = 2.994 Å, c = 3.259 Å, as DFT relaxed it. It started from the Materials Project's entry mp-944, which PET-MAD relaxed first."], "structure_relaxed_by_PET_MAD": {"cell_angstrom": [[-7.484, 2.592, 0.0], [-5.987, -5.185, 0.0], [0.0, 0.0, 28.349]], "elements": ["B", "B", "B", "B", "B", "B", "B", "B", "B", "B", "B", "B", "B", "B", "Al", "Al", "Al", "Al", "Al", "Al", "Al", "B", "B", "B", "B", "B", "B", "B", "B", "B", "B", "B", "B", "B", "B", "Al", "Al", "Al", "Al", "Al", "Al", "Al", "B", "B", "B", "B", "B", "B", "B", "B", "B", "B", "B", "B", "B", "B", "Al", "Al", "Al", "Al", "Al", "Al", "Al", "Ag", "Ag", "Ag", "Ag", "Ag", "Ag", "Ag", "Ag", "Ag", "Ag", "Ag", "Ag", "Ag", "Ag", "Ag", "Ag", "Ag", "Ag", "Ag", "Ag", "Ag", "Ag", "Ag", "Ag", "Ag", "Ag", "Ag", "Ag"], "positions_angstrom": [[-8.972, -3.462, 13.707], [-7.483, -0.87, 13.711], [-5.984, -3.464, 13.656], [-4.49, -0.871, 13.728], [-10.475, -0.872, 13.7], [-1.491, -0.872, 13.687], [-5.983, 1.725, 13.682], [-4.484, 0.859, 13.726], [-8.975, -1.734, 13.656], [-7.476, -4.329, 13.713], [-5.988, -1.735, 13.698], [-11.969, -1.735, 13.706], [-2.99, -1.738, 13.693], [-7.482, 0.858, 13.681], [-10.473, -2.6, 12.201], [-8.981, -0.001, 12.201], [-7.482, -2.596, 12.202], [-5.98, -0.002, 12.201], [-4.488, -2.59, 12.202], [-2.996, -0.005, 12.203], [-13.467, -2.597, 12.201], [-8.977, -3.459, 10.518], [-7.479, -0.869, 10.514], [-5.982, -3.461, 10.516], [-4.485, -0.869, 10.522], [-10.472, -0.868, 10.515], [-1.492, -0.867, 10.517], [-5.985, 1.724, 10.517], [-4.487, 0.86, 10.521], [-8.976, -1.732, 10.515], [-7.479, -4.323, 10.515], [-5.981, -1.734, 10.517], [-11.97, -1.732, 10.514], [-2.986, -1.732, 10.518], [-7.479, 0.859, 10.515], [-10.477, -2.592, 8.888], [-8.981, -0.0, 8.888], [-7.484, -2.592, 8.888], [-5.987, 0.0, 8.888], [-4.49, -2.592, 8.888], [-2.994, 0.0, 8.888], [0.0, 0.0, 8.888], [-8.979, -3.456, 7.261], [-7.482, -0.864, 7.261], [-5.985, -3.456, 7.261], [-4.488, -0.864, 7.261], [-10.476, -0.864, 7.261], [-1.495, -0.864, 7.261], [-5.985, 1.728, 7.261], [-4.488, 0.865, 7.26], [-8.979, -1.728, 7.26], [-7.482, -4.32, 7.26], [-5.985, -1.728, 7.26], [-11.972, -1.728, 7.26], [-2.992, -1.728, 7.26], [-7.482, 0.865, 7.26], [-10.467, -2.598, 5.5], [-8.97, -0.005, 5.5], [-7.474, -2.598, 5.5], [-5.977, -0.005, 5.5], [-4.48, -2.598, 5.5], [-2.983, -0.005, 5.5], [-7.474, 2.587, 5.5], [-16.131, 0.876, 15.931], [-10.974, 0.11, 15.896], [-13.351, 1.916, 15.858], [-8.223, 1.231, 15.912], [-16.579, -2.049, 15.842], [-11.46, -2.836, 15.9], [-13.792, -1.014, 15.929], [-15.503, -0.751, 18.193], [-10.372, -1.491, 18.191], [-12.708, 0.361, 18.186], [-15.054, 2.22, 18.186], [-9.943, 1.496, 18.17], [-18.28, -1.869, 18.16], [-13.145, -2.602, 18.207], [-14.857, -2.355, 20.496], [-17.209, -0.503, 20.496], [-12.077, -1.244, 20.496], [-14.429, 0.608, 20.496], [-9.298, -0.133, 20.496], [-11.65, 1.719, 20.496], [-6.518, 0.978, 20.496], [-16.14, 0.855, 22.849], [-11.008, 0.114, 22.849], [-13.36, 1.966, 22.849], [-8.228, 1.225, 22.849], [-16.568, -2.108, 22.849], [-11.436, -2.849, 22.849], [-13.788, -0.997, 22.849]]}, "structure_relaxed_by_DFT": {"cell_angstrom": [[-7.484, 2.592, 0.0], [-5.987, -5.185, 0.0], [0.0, 0.0, 28.349]], "elements": ["B", "B", "B", "B", "B", "B", "B", "B", "B", "B", "B", "B", "B", "B", "Al", "Al", "Al", "Al", "Al", "Al", "Al", "B", "B", "B", "B", "B", "B", "B", "B", "B", "B", "B", "B", "B", "B", "Al", "Al", "Al", "Al", "Al", "Al", "Al", "B", "B", "B", "B", "B", "B", "B", "B", "B", "B", "B", "B", "B", "B", "Al", "Al", "Al", "Al", "Al", "Al", "Al", "Ag", "Ag", "Ag", "Ag", "Ag", "Ag", "Ag", "Ag", "Ag", "Ag", "Ag", "Ag", "Ag", "Ag", "Ag", "Ag", "Ag", "Ag", "Ag", "Ag", "Ag", "Ag", "Ag", "Ag", "Ag", "Ag", "Ag", "Ag"], "positions_angstrom": [[-8.982, -3.459, 13.678], [-7.49, -0.876, 13.682], [-5.989, -3.466, 13.617], [-4.494, -0.874, 13.698], [-10.48, -0.872, 13.666], [-1.497, -0.872, 13.658], [-5.993, 1.722, 13.649], [-4.493, 0.862, 13.698], [-8.983, -1.733, 13.615], [-7.482, -4.322, 13.685], [-5.991, -1.738, 13.668], [-11.976, -1.735, 13.674], [-2.993, -1.736, 13.66], [-7.488, 0.858, 13.648], [-10.478, -2.603, 12.21], [-8.984, -0.005, 12.207], [-7.486, -2.599, 12.208], [-5.985, -0.005, 12.214], [-4.494, -2.593, 12.211], [-2.999, -0.007, 12.216], [-13.474, -2.599, 12.208], [-8.98, -3.457, 10.514], [-7.483, -0.867, 10.509], [-5.985, -3.459, 10.51], [-4.488, -0.867, 10.517], [-10.476, -0.868, 10.509], [-1.496, -0.865, 10.511], [-5.988, 1.725, 10.512], [-4.492, 0.861, 10.518], [-8.982, -1.731, 10.51], [-7.484, -4.323, 10.51], [-5.988, -1.734, 10.513], [-11.976, -1.731, 10.509], [-2.992, -1.731, 10.514], [-7.484, 0.86, 10.51], [-10.477, -2.592, 8.888], [-8.981, 0.0, 8.888], [-7.484, -2.592, 8.888], [-5.987, 0.0, 8.888], [-4.49, -2.592, 8.888], [-2.994, 0.0, 8.888], [0.0, 0.0, 8.888], [-8.979, -3.456, 7.261], [-7.482, -0.864, 7.261], [-5.985, -3.456, 7.261], [-4.488, -0.864, 7.261], [-10.476, -0.864, 7.261], [-1.495, -0.864, 7.261], [-5.985, 1.728, 7.261], [-4.488, 0.865, 7.26], [-8.979, -1.728, 7.26], [-7.482, -4.32, 7.26], [-5.985, -1.728, 7.26], [-11.972, -1.728, 7.26], [-2.992, -1.728, 7.26], [-7.482, 0.865, 7.26], [-10.467, -2.598, 5.5], [-8.97, -0.005, 5.5], [-7.474, -2.598, 5.5], [-5.977, -0.005, 5.5], [-4.48, -2.598, 5.5], [-2.983, -0.005, 5.5], [-7.474, 2.587, 5.5], [-16.119, 0.861, 15.875], [-11.012, 0.097, 15.836], [-13.365, 1.965, 15.798], [-8.228, 1.221, 15.863], [-16.56, -2.105, 15.786], [-11.429, -2.833, 15.838], [-13.797, -1.012, 15.877], [-15.508, -0.766, 18.106], [-10.368, -1.497, 18.104], [-12.713, 0.357, 18.097], [-15.055, 2.207, 18.104], [-9.946, 1.475, 18.091], [-18.277, -1.874, 18.078], [-13.141, -2.613, 18.115], [-14.859, -2.347, 20.359], [-17.211, -0.495, 20.359], [-12.079, -1.236, 20.359], [-14.431, 0.616, 20.359], [-9.3, -0.125, 20.359], [-11.652, 1.727, 20.359], [-6.52, 0.986, 20.359], [-16.142, 0.863, 22.712], [-11.01, 0.122, 22.712], [-13.362, 1.974, 22.712], [-8.23, 1.233, 22.712], [-16.57, -2.1, 22.712], [-11.438, -2.841, 22.712], [-13.79, -0.989, 22.712]]}, "run_times": ["search of a film's placings with PET-MAD (91 atoms): 35 s on 16 vCPUs (AMD EPYC).", "r²SCAN+rVV10 relaxation of a slab, 5 runs (28 to 91 atoms): 35 to 119 s each on 16 vCPUs (AMD EPYC, Intel Xeon)."]}